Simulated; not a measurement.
{"formula": "Mn3Ni12Si", "space_group": "P4/mmm", "property": "electric field gradients and quadrupole couplings", "method": {"name": "r²SCAN", "program": "our DFT code", "known_error": "In our tests on 74 crystals, none a known magnet or with a U, 83 quadrupole couplings lay typically 10% from the measured ones, but small ones can be far off, and in four salts with nearly degenerate d orbitals Fe's Mössbauer splittings were mostly 1.6 to 3 times too large."}, "notes": ["The gradients are for atoms at rest. Vzz is the tensor's principal value of largest size. A coupling is the size of eQVzz/h, for the isotope's tabulated quadrupole moment Q (Stone, IAEA, INDC(NDS)-0833, 2021). A site's number counts its element's sites in the structure's order.", "The gradients are those of the magnetic state, whose order, uneven filling of the orbitals or slight distortion can give a site a gradient or an asymmetry that the structure's symmetry forbids. Where it makes a site's atoms differ, the largest is given. An NQR line leaves out the hyperfine field of that order, which would split it.", "The remaining notes are on the crystal's structure and ground state.", "r²SCAN can give a metal moments that are too large, or that the real one lacks, and can choose the wrong order."], "caution": "Some of these results are doubtful; see the notes after them.", "structure": {"cell": {"a": 3.539, "c": 14.038}, "sites": [["Mn", "1a", 0, 0, 0], ["Mn", "2g", 0, 0, 0.2527], ["Ni", "1c", 0.5, 0.5, 0], ["Ni", "1d", 0.5, 0.5, 0.5], ["Ni", "2h", 0.5, 0.5, 0.2546], ["Ni", "4i", 0, 0.5, 0.1268], ["Ni", "4i", 0, 0.5, 0.3812], ["Si", "1b", 0, 0, 0.5]], "relaxed_in": "r²SCAN", "starting_structure": "a calculated one from the Alexandria database"}, "values": {"sites": {"Mn1": {"Vzz_1e21_V_per_m2": 0.0}, "Mn2": {"Vzz_1e21_V_per_m2": 0.41, "asymmetry": 0.0, "Vzz_axis": "along c", "isotope": "55Mn", "quadrupole_coupling_size_MHz": 3.23, "highest_NQR_line_MHz": 0.97}, "Ni1": {"Vzz_1e21_V_per_m2": 1.07, "asymmetry": 0.0, "isotope": "61Ni", "quadrupole_coupling_size_MHz": 4.21, "highest_NQR_line_MHz": 2.1}, "Ni2": {"Vzz_1e21_V_per_m2": -2.6, "asymmetry": 0.0, "isotope": "61Ni", "quadrupole_coupling_size_MHz": 10.2, "highest_NQR_line_MHz": 5.08}, "Ni3": {"Vzz_1e21_V_per_m2": 1.64, "asymmetry": 0.0, "isotope": "61Ni", "quadrupole_coupling_size_MHz": 6.44, "highest_NQR_line_MHz": 3.22}, "Ni4": {"Vzz_1e21_V_per_m2": 1.19, "asymmetry": 0.2, "isotope": "61Ni", "quadrupole_coupling_size_MHz": 4.65, "highest_NQR_line_MHz": 2.34}, "Ni5": {"Vzz_1e21_V_per_m2": -1.26, "asymmetry": 0.82, "isotope": "61Ni", "quadrupole_coupling_size_MHz": 4.93, "highest_NQR_line_MHz": 2.73}, "Si": {"Vzz_1e21_V_per_m2": -0.15, "asymmetry": 0.0}}}, "ground_state": {"method": "r²SCAN", "program": "our DFT code", "energy_above_hull_meV_per_atom": 4, "magnetic_order": "ferromagnetic"}, "notes_on_the_results": {"notes": ["By Löwdin's projections, Mn2's d orbitals hold 5.71 electrons, and dxy + dx²−y² − (dxz + dyz)/2 − dz² is +0.01, with z along the axis of Vzz. These counts move charge from anions to cations, so they compare only between sites with like neighbours, and to about 0.03 electron. A positive imbalance makes Vzz more positive, but uneven p orbitals, which aren't counted, often outweigh it.", "At Mn1, Vzz is under 0.005 in size, and is counted as zero.", "The gradient at Ni1, Ni2, Ni3, Ni4 and Ni5 is less sure than the known error says. In our repeats of gradients over 0.3 × 10²¹ V/m² that passed our other checks, our DFT code's and VASP's sizes differed by over a quarter at 17 of 48 sites of Ni and 12 of 44 of Ir, against 4% of all others.", "At Ni1, Ni2, Ni3, Ni4, Ni5 and Si, a coarser mesh of k-points may change the gradient by up to a quarter, or by 0.04 × 10²¹ V/m² where it is small.", "Where the asymmetry is near 1, Vzz's sign and axis say little."]}, "run_times": {"this_property": ["Our DFT code, r²SCAN single point with electric field gradients, 2 runs (16 atoms, spin-polarised): 96 s (512 k-points) and 2.3 min (1,014 k-points) on 16 vCPUs (Intel Xeon).", "Our DFT code, r²SCAN single point (16 atoms, 1,352 k-points, spin-polarised): 2.1 min on 16 vCPUs (Intel Xeon).", "Together these used 97 vCPU-minutes."]}}